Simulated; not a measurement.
{"formula": "In2Sn3S7", "space_group": "P2_1/m", "property": "lattice thermal conductivity", "of": {"temperature_K": 300}, "method": {"name": "the phonons' Boltzmann equation with three-phonon, four-phonon and isotope scattering, and wave-like tunnelling between branches, on forces from r²SCAN", "program": "The DFT code, phono3py 4.13 and FourPhonon 1.3, with our own scripts for the force constants", "known_error": "In our tests near 300 K, some in PBEsol, crystals that were too anharmonic for this method or had imaginary modes came out at 0.3 to 4 times the measured value."}, "notes": ["The crystal is taken as perfectly ordered, and any mixing of its elements on one kind of site, as in a solid solution, would usually lower the conductivity, and greatly if their masses differ widely.", "An element's sites are numbered in the order in which the structure lists them.", "Wavevectors q are in the reciprocal axes of the conventional cell.", "The values leave out spin–orbit coupling."], "caution": "Some of these results are doubtful; see the notes after them.", "values": {"conductivity_W_per_m_K": null}, "structure": {"cell": {"a": 11.529, "b": 3.791, "c": 13.237, "beta": 105.67}, "sites": [["In", "2e", 0.0193, 0.25, 0.1247], ["In", "2e", 0.9717, 0.25, 0.6095], ["Sn", "2e", 0.302, 0.25, -0.0152], ["Sn", "2e", 0.3414, 0.25, 0.7202], ["Sn", "2e", 0.3894, 0.25, 0.389], ["S", "2e", 0.1053, 0.25, 0.8191], ["S", "2e", 0.1555, 0.25, 0.3275], ["S", "2e", 0.5892, 0.25, 0.734], ["S", "2e", 0.6037, 0.25, 0.1266], ["S", "2e", 0.6195, 0.25, 0.475], ["S", "2e", 0.8603, 0.25, 0.9394], ["S", "2e", 0.8833, 0.25, 0.4104]], "relaxed_in": "r²SCAN", "starting_structure": "a calculated one from the Materials Project"}, "ground_state": {"method": "r²SCAN", "program": "dft", "energy_above_hull_meV_per_atom": 41, "magnetic_order": "none"}, "notes_on_the_results": {"notes": ["The conductivity isn't settled, since at 300 K the calculated widths of its phonons are on average 11.3% of their frequencies, and we trust this perturbation theory only up to 8%. The fitted force constants give no imaginary phonon.", "The solution itself came to 0.63 W/(m K), as a mean over directions. That and the figures below may be far off, and count as no values. In our tests, crystals that were too anharmonic mostly came out at 0.4 to 0.9 times their measured conductivities, but CuI at 4 times. The force constants were fitted to the forces in 70 randomly displaced supercells, with Born charges found by perturbation theory with r²SCAN.", "By direction, the solution came to 0.50 W/(m K) along a, 0.95 along b and 0.47 along c, and its principal values are 0.42, 0.52 and 0.95. The lowest lies 28° from the normal to a and b.", "The heat capacity is 1.67 MJ/(m³ K). In displacements as large as classical thermal motion's, the cubic forces are 19% of the harmonic ones. The strongest bonds set that figure, which says little of a loosely held atom. Over all the modes, most of which carry little heat, the phonons' widths are on average 11.3% of their frequencies. Four-phonon collisions make 17% of the scattering of those that carry the heat.", "Half of the heat is carried by phonons below 56 cm⁻¹, and nine tenths below 207, in a spectrum that reaches 321. Half is carried by free paths of over 1.9 nm, in modes that hold 2.3% of the heat capacity. Half is carried by phonons that are faster than 1.5 km/s, and half by those that live longer than 1.4 ps. These medians follow whichever modes still carry the heat, so more scattering can raise them. Those figures are of the mean over directions. In the worst one, half of the heat is carried by modes that hold 0.13% of the heat capacity, and the carriers' velocities have a median component that way of 0.92 km/s, and their lifetimes a median of 5.9 ps. In the best, those are 3.2%, 1.3 km/s and 1.1 ps.", "By frequency, in steps of 25 cm⁻¹ from zero, the shares of the heat are 31, 16, 15, 13, 8, 3, 1, 2, 3 and 4%, with 4% above 250. By branch, counted from the lowest at each wavevector, the first 6 carry 15, 13, 8, 2, 5 and 2%, and the other 66 together 56%.", "These are the 8 modes with the largest shares of the heat on this mesh of 325 wavevectors, each with its number of equivalent wavevectors, its frequency, speed and lifetime, and their joint share: branch 1 at q = (1/5, 0, 0), ×2, 11 cm⁻¹, 1.8 km/s, 32 ps, 2.8%; branch 2 at q = (0, 1/13, 1/5), ×4, 17 cm⁻¹, 2.1 km/s, 11 ps, 2.5%; branch 1 at q = (1/5, 0, −1/5), ×2, 14 cm⁻¹, 2.0 km/s, 22 ps, 2.4%; branch 1 at q = (0, 1/13, 0), ×2, 13 cm⁻¹, 1.9 km/s, 16 ps, 2.2%; branch 2 at q = (0, 0, 1/5), ×2, 11 cm⁻¹, 2.1 km/s, 20 ps, 2.1%; branch 1 at q = (0, 0, 1/5), ×2, 11 cm⁻¹, 2.0 km/s, 21 ps, 2.0%; branch 5 at q = (0, 1/13, 0), ×2, 33 cm⁻¹, 3.6 km/s, 4.2 ps, 1.9%; branch 2 at q = (1/5, 1/13, 0), ×4, 22 cm⁻¹, 2.2 km/s, 7.0 ps, 1.9%. The modes nearest Γ also stand for the longer waves that the mesh misses, so their shares, and those of the lowest frequencies, depend on the mesh. The four-phonon rates are sampled at random, so the lifetime and share of a mode that is scattered mostly that way can be far off.", "It would be 11% higher without four-phonon scattering, the same with one isotope of each element, and the same by relaxation times. Tunnelling between modes gives 55% of it, or 0.35 W/(m K), which is left out of the shares of the heat above. Our own correction for the longest sound waves, which phono3py's mesh samples poorly, gives 5% of the conductivity. In grains of 100 nm, whose walls scatter every phonon, it is 0.61 W/(m K), or 97% as much. That includes 0.35 W/(m K) of tunnelling, which was calculated again with the walls' scattering added to the modes' widths. Of the heat in those grains, tunnelling aside, half is carried below 64 cm⁻¹ and nine tenths below 215, and the lowest three branches carry 31%. With tunnelling, the conductivity within such a grain is 0.47 W/(m K) along a, 0.93 along b and 0.45 along c. Tunnelling isn't calculated again for the mean values without four-phonon scattering and with one isotope of each element, but is held at 0.35 W/(m K).", "By the fitted force constants, the lowest optical mode at Γ is 27 cm⁻¹, with 68% of its kinetic energy on Sn (34% on Sn1 and 31% on Sn2), 20% on In and 13% on S; and the lowest mode of the waves that double the cell, at q = (0, 0, 1/2), is 18 cm⁻¹, with 73% of its kinetic energy on Sn (38% on Sn2 and 20% on Sn3), 17% on S and 10% on In. Under 40 cm⁻¹ the fit can be off by tens of cm⁻¹, and can hide a weak instability. A mode can be low because its atoms are heavy, so these shares needn't show which atom is held most loosely.", "At 300 K its phonons are strongly damped. Heat then also shifts their frequencies, which is left out, and can change the value by a third or more.", "A separate calculation of its harmonic spectrum, by frozen waves, found no imaginary mode at its own wavevectors.", "The remaining notes are on the crystal's structure and ground state.", "At its size, the gap in r²SCAN is typically 20 to 40% too narrow, by our tests, and can be under half the real one."]}, "run_times": {"this_property": ["Drawing of randomly displaced supercells: 2 s on 4 vCPUs (Intel Xeon).", "r²SCAN single point, 74 runs: from 15 s (72 atoms, 2×2×2 k-mesh) to 69 s (120 atoms, 2×2×2 k-mesh) on 16 vCPUs, summing to 40 min.", "r²SCAN DFPT permittivity and Born charges with their ground state (24 atoms, 72 k-points, further k-points of its own for the field's response): 2.1 min on 16 vCPUs (AMD EPYC).", "phono3py and FourPhonon, phonon Boltzmann transport with three-phonon scattering and randomly sampled four-phonon processes, after a fit of force constants to given forces (24 atoms, 325 three-phonon q-points): 9.4 min on 16 vCPUs (Intel Xeon).", "Together these used 14 vCPU-hours."]}}